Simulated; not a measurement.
{"formula": "ZnSO4", "space_group": "Cmcm", "property": "surface energy and band edges", "of": {"face": "(1 1 1)", "termination": "half a plane of Zn, with O at 0.20 Å beneath it as cut"}, "method": {"name": "r²SCAN on a slab, with HSE06 for the band edges that are marked so", "program": "dft", "known_error": "In our tests on ten faces, ionisation energies were on average 0.4 eV off in HSE06 and 0.8 in r²SCAN, and up to 1.1 and 1.7 too low (MgO), and seven faces' affinities 0.3 and 0.4 eV off on average, and up to 0.9 and 1.2; the surface energy is untested."}, "notes": ["The band edges are the crystal's own, and leave out the face's states in the gap.", "The cut leaves half of one plane on each side, and a face that ends in a whole plane can have very different values.", "The cut breaks 13.6 Zn–O (2.00 to 2.16 Å) bonds per nm², for the two new faces together.", "The slab is bare and stoichiometric. A learned potential (PET-OMat) chose its cut and starting positions, from which r²SCAN relaxed it, with its middle held. A reconstruction may have been missed.", "The remaining notes are on the crystal's structure and ground state.", "The gap in r²SCAN is typically 20 to 30% too narrow, by our tests."], "caution": "Some of these results are doubtful; see the notes after them.", "values": {"surface_energy_J_per_m2": 0.53, "ionisation_energy_eV": 8.25, "electron_affinity_eV": 3.71, "ionisation_energy_hse06_eV": 9.16, "electron_affinity_hse06_eV": 3.27, "gap_at_face_eV": 4.04, "filled_surface_states_above_valence_top_eV": 0.5, "tensile_surface_stress_averaged_over_directions_N_per_m": -0.4, "outer_atoms_move_out_from_slab_middle_A": {"Zn": -0.91}}, "structure": {"cell": {"a": 5.22, "b": 7.867, "c": 6.483}, "sites": [["Zn", "4a", 0, 0, 0], ["S", "4c", 0, 0.3501, 0.25], ["O", "8f", 0, 0.2488, 0.0612], ["O", "8g", 0.2328, 0.4621, 0.25]], "relaxed_in": "r²SCAN", "starting_structure": "a calculated one from the Alexandria database", "slab": {"atoms": 120, "thickness_A": 18.1, "surface_cell": {"a": 8.02, "b": 9.44, "gamma": 103.2}}}, "ground_state": {"method": "r²SCAN", "program": "dft", "energy_above_hull_meV_per_atom": 0, "magnetic_order": "none"}, "notes_on_the_results": {"notes": ["Relaxing moves Zn atoms by up to 1.1 Å, so the values are of a face that has rearranged, and may no longer end as it was cut."]}, "run_times": {"this_property": ["The learned potential PET-OMat, first guess at the structure, which DFT may not use (12 atoms): 15 s on 4 vCPUs (AMD EPYC).", "The learned potential PET-OMat, screening and relaxations of candidate slabs, 3 runs (at most 128 atoms): from 2.2 min (1 face) to 12 min (13 faces) on 16 vCPUs (AMD EPYC), summing to 18 min.", "r²SCAN relaxation in a fixed cell, 10 runs (cell with vacuum): from 15 s (36 atoms, 12 k-points, 6 steps) to 72 s (72 atoms, 8 k-points, 7 steps) on 16 vCPUs (Intel Xeon), summing to 6.3 min.", "r²SCAN single point, 13 runs (cell with vacuum): from 16 s (48 atoms, 10 k-points) to 84 s (72 atoms, 9 k-points) on 16 vCPUs (Intel Xeon), summing to 7.1 min.", "r²SCAN single point, 5 runs: from 13 s (12 atoms, 120 k-points) to 33 s (36 atoms, 6 k-points, cell with vacuum) on 4 vCPUs (Intel Xeon), summing to 2.0 min.", "r²SCAN single point with band energies, 5 runs (cell with vacuum): from 41 s (60 atoms, 20 k-points, bands at 22 k-points) to 3.5 min (120 atoms, 9 k-points, bands at 17 k-points) on 16 vCPUs (Intel Xeon), summing to 7.0 min.", "r²SCAN single point with band energies, 2 runs (12 atoms, bands at 1 k-point): 6 s (48 k-points) and 7 s (64 k-points) on 4 vCPUs (Intel Xeon).", "HSE06 single point, 6 runs: from 5 s (12 atoms, 48 k-points) to 2.0 min (72 atoms, 4 k-points, cell with vacuum) on 16 vCPUs (Intel Xeon), summing to 6.5 min.", "Together these used 12 vCPU-hours.", "These runs were for 5 cuts of its faces together."]}}